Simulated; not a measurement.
{"formula": "Pb2SiO4", "space_group": "P-1", "property": "refractive index and optical absorption", "method": {"name": "r²SCAN by independent particles, moved to HSE06's gap, without excitons, local fields, phonons or spin–orbit coupling", "program": "dft", "known_error": "In our tests on 54 crystals with direct gaps over 1.2 eV, it missed the refractive index measured below the gap by 3% on average, while Abbe numbers were about a quarter too high, and absorption near the edge was often only half the measured."}, "notes": ["If p, d or f levels of Pb form a band edge, spin–orbit coupling mixes them, which can brighten a weak or forbidden transition, though not one that parity forbids, and can shrink the spread between polarisations.", "The onsets share the error of HSE06's gap. In our tests on 150 semiconductors to which it gave 1 to 4 eV, HSE06 missed the measured gap by 0.3 eV on average, and was up to about 1 eV too narrow in ionic ones.", "Coordinates of k are in the reciprocal axes of the conventional cell.", "The remaining notes are on the crystal's structure and ground state.", "The gap in r²SCAN is typically 20 to 30% too narrow, by our tests.", "With spin–orbit coupling a gap in r²SCAN is usually too narrow, so it needn't be nearer the real one than the gap without."], "caution": "Some of these results are doubtful; see the notes after them.", "values": {"refractive_index_at_long_wavelengths": 2.09, "electronic_permittivity": 4.36, "refractive_index_at_589_nm": 2.16, "refractive_index_at_589_nm_by_polarisation": {"at 47° from b": 2.14, "at 53° from a": 2.17, "at 41° from c": 2.18}, "birefringence_at_long_wavelengths": 0.036, "birefringence_at_589_nm": 0.039, "abbe_number": 21, "onset_of_direct_absorption_at_1_per_μm_eV": 4.12, "onset_above_band_gap_eV": 0.49, "onset_of_direct_absorption_at_10_per_μm_eV": 4.35, "direct_absorption_at_589_nm_per_μm": 0, "efficiency_of_an_ideal_solar_cell_0.5_μm_thick_by_direct_absorption_percent": 0.1}, "measured": ["Measured on Pb2SiO4 (phase not stated): refractive index 2.07 (at 589 nm, approximate).", "Measured on Pb2SiO4 (amorphous): refractive index 2.096 (at 589 nm)."], "structure": {"cell": {"a": 7.189, "b": 7.227, "c": 9.975, "alpha": 88.61, "beta": 77.73, "gamma": 63.57}, "sites": [["Pb", "2i", 0.1536, 0.2644, 0.1899], ["Pb", "2i", 0.2352, 0.0058, 0.5365], ["Pb", "2i", 0.2572, 0.4954, 0.4831], ["Pb", "2i", 0.3166, 0.2055, 0.8144], ["Si", "2i", 0.2237, 0.7414, 0.1566], ["Si", "2i", 0.3479, 0.6879, 0.8356], ["O", "2i", 0.0145, 0.7272, 0.2443], ["O", "2i", 0.0999, 0.3121, 0.4149], ["O", "2i", 0.2114, 0.773, 0.9943], ["O", "2i", 0.2122, 0.6222, 0.7526], ["O", "2i", 0.2636, 0.9198, 0.2225], ["O", "2i", 0.3992, 0.1911, 0.5872], ["O", "2i", 0.4152, 0.8559, 0.7582], ["O", "2i", 0.432, 0.5187, 0.1575]], "relaxed_in": "r²SCAN", "starting_structure": "a calculated one from the Materials Cloud three-dimensional crystals database, as copied in the data set Massive Atomic Diversity"}, "ground_state": {"method": "r²SCAN", "program": "dft", "energy_above_hull_meV_per_atom": 0, "magnetic_order": "none"}, "notes_on_the_results": {"notes": ["Every transition is moved up by 0.61 eV, which makes the least direct gap 3.63 eV, as in HSE06. That is also its band gap.", "The transition across r²SCAN's least direct gap, at the zone-boundary point k = (0.5, 0.5, 0.5), is forbidden or nearly so: its Kane energy 2|p|²/m is under 0.01 eV. The first transition at that point whose mean Kane energy is 1 eV or more lies 1.06 eV higher.", "Direct absorption that is under 1 per μm, but can still matter in a thick piece, begins at the least direct gap of 3.63 eV.", "Some polarisation reaches 1 per μm at 3.87 eV, and at 4.25 eV all of them do, a spread of 0.38 eV. The first polarisation lies at 27° from c and the last at 57° from b, 86° apart.", "Up to 11 eV, the mean ε₂, smoothed, has a peak of 6.2 at 6.9 eV.", "Spin–orbit coupling, which is left out, narrows the least direct gap by 0.12 eV, and may move the onsets by as much."]}, "run_times": {"this_property": ["HSE06 single point with band energies (28 atoms, 18 k-points, bands at 7 k-points): 52 s on 16 vCPUs (AMD EPYC).", "r²SCAN single point with independent-particle optics, 2 runs (28 atoms, 48 k-points): 24 s (1 k-point for the optics, 47 empty bands) and 7.0 min (93 empty bands) on 16 vCPUs (AMD EPYC).", "Together these used 2.2 vCPU-hours."]}}